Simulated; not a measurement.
{"formula": "CoSe", "space_group": "P6_3/mmc", "property": "electron–phonon coupling and superconductivity", "method": {"name": "An attempt at harmonic phonons and their coupling to the electrons by linear response in r²SCAN, without spin–orbit coupling, and then at the isotropic Eliashberg equations, with an assumed μ* of 0.13, the conventional value (arXiv:cond-mat/9604124), which we take at the phonons' root mean square energy", "program": "dft", "known_error": "In our tests on 39 superconductors it gave 0.3 to 5.5 times the measured transition temperature, and typically 1.3 times, on 20 its λ was typically 1.5 times the value inferred from experiment, and a few metals that hardly superconduct, or don't, got transitions of up to 12 K."}, "notes": ["Spin fluctuations are left out, and if they are strong here they would lower the transition, or remove it.", "The remaining notes are on the crystal's structure and ground state.", "A real form can lie above another if it is made at high pressure or temperature. DFT can also misrank two forms, as r²SCAN puts rutile above anatase, and hcp Co above bcc.", "A non-collinear magnetic order, of which none was calculated, may be lower.", "Without a U, r²SCAN can turn an insulating sulfide or selenide with moments into a metal, as r²SCAN did GaV₄S₈ in our tests, though most such metals had no gap in HSE06 either.", "r²SCAN can give a metal moments that are too large, or that the real one lacks, and can choose the wrong order."], "caution": "Some of these results are doubtful; see the notes after them.", "structure": {"cell": {"a": 3.737, "c": 5.175}, "sites": [["Co", "2a", 0, 0, 0], ["Se", "2c", "1/3", "2/3", 0.25]], "relaxed_in": "r²SCAN", "starting_structure": "a calculated one from the Materials Project"}, "values": {"electron_phonon_coupling_lambda": null, "superconducting_temperature_K": null}, "ground_state": {"method": "r²SCAN", "program": "dft", "energy_above_hull_meV_per_atom": 85, "magnetic_order": "ferromagnetic"}, "notes_on_the_results": {"notes": ["No value is given. The ground state has moments, which a run in PBEsol didn't keep, and this calculation is of the crystal without them.", "The run's numbers follow all the same. They may be far off.", "The DFT code relaxed the crystal again in r²SCAN, where its volume is 8.0% smaller and its cell's proportions change by 9%. Linear response gave its harmonic phonons and their coupling to the electrons, on a mesh that stands for a supercell 14 Å wide. The electrons' smearing of 0.4 eV, with which the phonons were calculated, can hide a weak charge-density wave. For the sums over the Fermi surface, the phonons and their coupling were interpolated onto a much denser mesh.", "Coupling: λ = 0.53, with 0.77 states per eV per atom at r²SCAN's Fermi level. The phonons that couple have a logarithmic mean of 16.6 meV and a root mean square of 18.9 meV, so λ⟨ω²⟩ = 190 meV². That product goes inversely as the mass of the atoms that move, so it weighs light atoms most, and compares the strength of scattering only between crystals of like masses. The highest phonon is 32.5 meV.", "Phonons under 18.0 meV give half of λ. By wavevector, the 40% of the zone that couples most strongly gives half. The three lowest of the 12 branches give 37%. By the atoms that move, Co gives 0.30 and Se gives 0.23.", "Transition: the isotropic Eliashberg equations give 1.7 K with an assumed repulsion of μ* = 0.13 at the phonons' root mean square energy, 2.8 K with 0.10 and 0.94 K with 0.16. McMillan's formula gives 1.9 K, and Allen and Dynes's 2.0 K.", "The anisotropic equations, which let the gap vary over the Fermi surface as it can in a clean crystal, and follow the density of states away from the Fermi level, give 2.9 K. At a quarter of that temperature, the middle 90% of the states at the Fermi level have gaps of 0.20 to 0.60 meV, a spread of 111% of their mean.", "The coupling makes the electrons 1 + λ = 1.53 times as heavy, and with that their heat capacity over the temperature is γ = 5.55 mJ/(mol K²) per formula unit. The bands alone give a plasma energy of E = 4.6 eV and a Fermi speed of v = 0.39 × 10⁶ m/s, in the mean over directions. Without defects, the London penetration depth is then ħc√(1 + λ)/E = 53 nm. Mitrović's fit gives a superconducting gap of Δ = 0.261 meV for the isotropic transition, and so a coherence length of ħv/(πΔ(1 + λ)) = 206 nm.", "With an eighth of the points on the mesh for the Fermi surface, λ comes out within 1%, and the transition within 0.1 K. The full mesh's density of states is within 3% of the converged one. The phonons' own mesh wasn't refined. At q = (0, 0, 0.5) and q = (0.5, 0, 0.5) in the reciprocal axes of the cell that is given, where a distortion would double the primitive cell, the phonons are merely interpolated, so an instability there could be missed.", "The remaining notes are on the crystal's structure and ground state.", "The crystal lies 85 meV per atom above another structure of this formula, one built by analogy with a form of MnSe, in space group F-43m."]}, "run_times": {"this_property": ["r²SCAN single point (4 atoms, 180 k-points): 5 s on 4 vCPUs (Intel Xeon).", "r²SCAN relaxation (4 atoms, 700 k-points, 6 steps): 13 s on 4 vCPUs (Intel Xeon).", "r²SCAN relaxation (4 atoms, 4,693 k-points, 4 steps): 16 s on 16 vCPUs (Intel Xeon).", "r²SCAN DFPT electron–phonon coupling with its ground state, Boltzmann resistivity and Eliashberg equations (4 atoms, 384 k-points, 48-point q-mesh, 10,368-point fine k- and q-mesh): 4.2 min on 16 vCPUs (Intel Xeon).", "Together these used 72 vCPU-minutes."]}}